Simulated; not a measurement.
{"formula": "KTlF4", "space_group": "P3_1", "property": "elastic stiffness", "method": {"name": "r²SCAN, from the stresses under strains of about 1% with the atoms relaxed, at 0 K", "program": "dft", "known_error": "In our tests of r²SCAN on semiconductors and insulators without moments, the bulk modulus was typically 6% from the measured one (167 crystals), and the shear modulus 4%, mostly too high (57)."}, "notes": ["The constants are the independent ones, in Voigt's notation, with x along a and y in the plane of a and b.", "The first three moduli are a polycrystal's, as Hill's means of Reuss's and Voigt's bounds, and they give the sound speeds and the Debye temperature. The hydrostatic bulk modulus is a single crystal's, in the limit of zero pressure. The minimum conductivity is Cahill's estimate of what vibrations alone would carry in the same solid fully disordered, at high temperature, and isn't the crystal's.", "An elastically stable crystal can still have unstable vibrations.", "The values leave out spin–orbit coupling.", "The remaining notes are on the crystal's structure and ground state.", "The gap of a halide in r²SCAN is typically 25 to 35% too narrow, by our tests."], "values": {"bulk_modulus_GPa": 55.2, "shear_modulus_GPa": 21.5, "young_modulus_GPa": 57.2, "poisson_ratio": 0.33, "elastically_stable": true, "elastic_constants_GPa": {"C11": 89.7, "C12": 42.8, "C13": 36.6, "C33": 86.5, "C44": 18.2, "C14": 2.6, "C15": 0.9}, "density_g_per_cm3": 5.54, "hydrostatic_bulk_modulus_GPa": 55.2, "bulk_modulus_bounds_GPa": [55.2, 55.3], "shear_modulus_bounds_GPa": [21.1, 22.0], "universal_anisotropy_index": 0.2, "bulk_over_shear_modulus": 2.57, "young_moduli_along_x_y_z_GPa": [63.4, 63.4, 66.3], "linear_compressibilities_along_x_y_z_per_TPa": [5.68, 5.68, 6.75], "longitudinal_sound_speed_km_per_s": 3.89, "transverse_sound_speed_km_per_s": 1.97, "mean_sound_speed_km_per_s": 2.21, "debye_temperature_K": 261, "minimum_lattice_thermal_conductivity_W_per_m_K": 0.69}, "measured": ["Measured: density 5.65 g/cm³ (measured density)."], "structure": {"cell": {"a": 8.067, "c": 10.193}, "sites": [["K", "3a", 0.0103, 0.1774, 0], ["K", "3a", 0.4999, 0.1488, 0.9761], ["Tl", "3a", 0.1533, 0.494, 0.6491], ["Tl", "3a", 0.3414, 0.3097, 0.319], ["F", "3a", 0.005, 0.6138, 0.7615], ["F", "3a", 0.0547, 0.1909, 0.2593], ["F", "3a", 0.077, 0.7316, 0.1989], ["F", "3a", 0.1296, 0.639, 0.4607], ["F", "3a", 0.2176, 0.0122, 0.4141], ["F", "3a", 0.2111, 0.6016, 0.9804], ["F", "3a", 0.4635, 0.1418, 0.2284], ["F", "3a", 0.5351, 0.1602, 0.7224]], "relaxed_in": "r²SCAN", "starting_structure": "a calculated one from the Materials Project"}, "ground_state": {"method": "r²SCAN", "program": "dft", "energy_above_hull_meV_per_atom": 0, "magnetic_order": "none"}, "run_times": {"this_property": ["r²SCAN relaxation in a fixed cell for the elastic constants, 5 runs (36 atoms, 36 k-points): from 21 s (3 steps) to 64 s (4 steps) on 16 vCPUs (AMD EPYC), summing to 3.8 min."]}}